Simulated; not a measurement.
{"material": "amorphous SiO₂/largely crystalline HfO₂ with an oxide layer of 50% Ce and 50% Gd", "family": "dipole layers between amorphous silica and largely crystalline hafnia", "design": {"dopant": "Ce", "codopant": "Gd", "share": 50}, "added_cations_1e14_per_cm2": {"Ce": 3.63, "Gd": 3.63}, "method": "Learned potentials made this structure. NEP89 quenched the two films, and PET-MAD relaxed them, and then, with every mass set to 25 u, melted the middle of the stack at 5000 K, held it at 3200 K for 4.5 ps, cooled it to 1400 K in 9 ps and then to 100 K, and relaxed it. r²SCAN in VASP at 420 eV (PAW, Γ point, dipole correction) then relaxed it for up to 12 steps, towards 0.12 eV/Å. Atoms tagged 0 stayed where the potentials put them, and those tagged 2 moved as one body. A threshold shift is the vacuum step of a blank, which is the same stack with a layer of HfO₂, less this stack's. The learned potential is poor for open 4f shells, so it melted Y in place of Gd, and only the DFT relaxation tells the two apart. There Gd is trivalent, with its 4f electrons held in the core, so their levels are left out of the gap. Our DFT code has no PAW file of Eu, Gd or Yb with 4f in the core, so VASP calculated these cells. The undoped ones are our DFT code's.", "check_against_measurements": "This method missed its check: for six elements, differences between mean shifts were 0.32 V off, where 0.25 was allowed and predicting no change gives 0.44. That supports a large change's direction, and not its size. The other quantities are unchecked. No measured shift was compared for Ce. Measured with Gd alone, in other stacks: about −0.35 V from a cap of unknown dose, though +0.11 V without the gate's silicon overlayer (Caraveo-Frescas et al., Applied Physics Letters, 2012).", "limits": "There is no silicon channel, gate metal or fixed charge, and the layer was put at the interface by hand. The potentials have no explicit long-range electrostatics. PET-MAD's energies favour large dipoles more than r²SCAN's do, so it probably exaggerates differences between layers. The slab's free faces can set its gap. The melt's height is fixed by an assumed volume for each oxide, which the added thickness mostly repeats.", "note": "This is one small glass. Its step scatters from glass to glass by 0.6 to 1.2 V, depending on the layer, so only the mean of many is a prediction. A state's shares are of its weight inside VASP's PAW spheres, and another division would give other shares.", "zero_of_the_shifts": "The blank only adds HfO₂ to HfO₂, which should shift nothing, yet its vacuum step lies 0.26 ± 0.05 V from that of the stack with no layer, for an unknown cause. So the zero of these shifts is unsure by about that much, and those from the blank were mostly more negative than the measured ones.", "threshold_shift_of_all_cells_V": {"mean": -0.372, "standard_error": 0.061, "cells": 125, "mean_from_the_stack_with_no_layer": -0.116}, "r2SCAN": {"vacuum_step_hafnia_less_silica_eV": -2.811, "slab_gap_eV": 0.664, "highest_filled_state_shares": {"O": 0.95, "Si": 0.01, "Hf": 0.0, "Gd": 0.03, "Ce": 0.01}, "lowest_empty_state_shares": {"O": 0.01, "Si": 0.0, "Hf": 0.0, "Gd": 0.0, "Ce": 0.99}, "threshold_shift_V": 0.986, "largest_force_left_eV_per_angstrom": 0.238, "dopants": {"Ce": {"effective_coordination_number": 4.84, "oxygen_bond_angstrom": 2.224, "share_of_its_oxygens_on_Si": 0.5, "share_of_its_oxygens_on_Hf": 0.55}, "Gd": {"effective_coordination_number": 4.88, "oxygen_bond_angstrom": 2.238, "share_of_its_oxygens_on_Si": 0.53, "share_of_its_oxygens_on_Hf": 0.47}}, "Si_O_Si_bridges": 36, "oxygens_on_one_Si": 24, "O_O_bonds": 0}, "structure_from_the_learned_potentials": {"cell_angstrom": [10.5, 10.5, 29.0], "elements": "O Si O O O O O O Si Si O O O Si O O O Si O O Si O O O Si Si O Si Si Si Si O O O O O O Si Si O Si O Si O O O O O Si Si O O O Si O O O Si O O Si O Si O O Si Si O O O O O Hf O O O Hf O O O O O O O O O Hf O Hf O O O O O O O Hf O O O O O Hf O Hf O O O Hf O Hf Hf Hf O O O Hf O Hf Hf O O O Hf Hf O Hf O Hf O O Hf O O O Hf O Hf Hf Hf O Hf O O O O O O Gd Gd Ce O Ce Ce O Gd O O O Gd Ce O O O O O", "tags": "1100001100011111010100011011000110001000100101011100010010010101011010002121112222112222121221221112211112122222121211112112212221221111121221111111111111111111111111", "positions_angstrom": [[9.285, 4.447, 12.424], [0.634, 1.363, 9.125], [7.84, 9.416, 5.536], [8.157, 5.403, 7.325], [1.144, 0.239, 5.782], [3.814, 4.537, 5.523], [4.472, 9.878, 9.865], [6.639, 8.44, 10.025], [5.002, 1.686, 6.058], [2.759, 5.348, 6.486], [5.724, 2.92, 5.312], [3.004, 9.949, 13.625], [2.44, 4.363, 13.968], [1.93, 4.412, 15.519], [5.501, 5.882, 9.796], [2.697, 7.234, 13.573], [7.448, 3.324, 8.833], [9.039, 5.563, 11.239], [1.737, 1.59, 7.904], [5.174, 3.913, 12.603], [8.158, 5.497, 5.697], [0.932, 2.723, 5.584], [3.029, 6.828, 5.904], [9.189, 5.038, 9.711], [10.399, 8.213, 11.478], [9.995, 9.21, 8.588], [9.75, 8.618, 10.038], [6.412, 0.443, 15.51], [6.322, 9.556, 6.102], [4.019, 7.942, 6.52], [8.679, 4.283, 8.375], [5.17, 7.231, 11.949], [10.269, 6.581, 11.544], [1.177, 5.092, 6.384], [6.14, 9.698, 7.72], [0.122, 8.522, 5.539], [3.056, 4.034, 11.204], [4.744, 5.787, 8.382], [5.435, 4.437, 5.766], [9.903, 0.354, 8.637], [6.245, 7.037, 10.76], [5.652, 0.36, 5.441], [0.051, 3.935, 6.162], [9.164, 9.286, 15.984], [9.838, 3.474, 7.557], [5.187, 2.789, 10.108], [8.956, 8.503, 7.575], [1.507, 0.872, 10.414], [4.361, 3.031, 11.481], [6.241, 2.197, 9.006], [4.578, 7.365, 7.956], [5.369, 8.294, 5.688], [9.338, 4.465, 5.208], [2.582, 8.598, 14.393], [8.583, 6.984, 5.297], [2.973, 9.179, 6.429], [7.053, 10.43, 14.114], [1.333, 9.26, 6.386], [5.412, 1.902, 7.603], [0.057, 2.704, 9.857], [9.041, 8.372, 5.954], [2.073, 7.99, 19.297], [1.845, 1.586, 6.285], [6.74, 0.75, 9.595], [5.596, 4.886, 7.329], [10.402, 8.164, 15.986], [5.966, 9.793, 9.33], [3.397, 1.702, 5.875], [1.404, 8.672, 11.575], [3.217, 5.222, 8.068], [0.969, 8.95, 7.943], [6.674, 5.241, 5.068], [6.575, 7.728, 23.506], [9.635, 6.928, 15.257], [0.031, 5.989, 23.879], [6.445, 6.035, 19.858], [7.988, 9.82, 17.87], [9.314, 4.119, 18.171], [2.473, 9.485, 23.926], [5.278, 9.476, 23.875], [2.792, 4.23, 22.102], [0.072, 4.241, 21.916], [4.217, 9.454, 20.296], [6.583, 3.68, 18.415], [2.474, 5.979, 23.92], [8.048, 0.731, 22.115], [6.574, 0.728, 23.502], [7.72, 9.481, 23.932], [10.485, 4.187, 19.793], [0.079, 0.732, 21.919], [6.318, 9.498, 16.441], [0.024, 2.492, 23.87], [2.798, 0.73, 22.111], [8.746, 7.923, 18.34], [5.329, 7.722, 21.917], [8.05, 7.735, 22.121], [8.217, 8.839, 14.191], [2.286, 5.684, 16.485], [0.354, 4.099, 15.529], [5.321, 4.227, 21.91], [2.468, 2.484, 23.921], [3.892, 4.244, 18.238], [5.408, 0.572, 19.777], [9.793, 9.521, 20.18], [5.447, 7.474, 15.875], [0.08, 7.746, 21.926], [9.371, 6.02, 20.246], [8.044, 4.236, 22.109], [3.912, 5.979, 22.393], [7.715, 2.481, 23.921], [9.162, 5.985, 22.405], [1.324, 4.233, 23.499], [2.797, 2.095, 17.968], [5.327, 0.724, 21.914], [3.705, 1.703, 12.174], [5.277, 5.972, 23.871], [2.828, 6.103, 18.361], [9.373, 2.471, 20.301], [0.028, 7.692, 19.532], [5.307, 7.737, 19.806], [5.273, 2.48, 23.868], [7.155, 1.081, 18.96], [4.354, 7.543, 17.979], [1.33, 7.735, 23.509], [1.325, 0.734, 23.504], [3.948, 5.97, 20.22], [3.914, 9.48, 22.398], [7.72, 5.978, 23.93], [9.158, 2.485, 22.396], [3.647, 8.505, 15.662], [0.03, 9.493, 23.89], [3.908, 2.481, 22.391], [1.099, 5.724, 19.191], [1.87, 0.376, 19.068], [6.556, 9.188, 19.25], [8.147, 2.48, 17.786], [1.298, 2.791, 19.178], [6.57, 4.229, 23.498], [0.093, 0.866, 19.771], [9.166, 9.485, 22.41], [2.798, 7.733, 22.114], [5.217, 4.307, 19.785], [9.376, 8.762, 12.645], [0.587, 8.076, 17.449], [7.597, 6.328, 11.356], [7.67, 3.745, 15.958], [4.428, 2.437, 20.241], [2.306, 0.702, 16.535], [9.162, 4.864, 14.622], [7.967, 5.871, 18.375], [5.545, 4.081, 16.131], [1.112, 8.775, 15.083], [1.065, 2.944, 11.73], [2.689, 9.4, 17.706], [4.803, 5.71, 14.986], [2.976, 10.11, 11.332], [2.851, 3.15, 16.149], [6.857, 7.499, 14.491], [9.503, 0.82, 18.095], [3.037, 1.502, 14.43], [3.878, 5.68, 12.781], [4.324, 0.795, 18.151], [7.615, 1.074, 16.423], [1.106, 1.858, 13.33], [6.359, 6.087, 16.958], [5.205, 1.51, 15.364]]}, "structure_after_r2SCAN": {"cell_angstrom": [10.5, 10.5, 29.0], "elements": "O Si O O O O O O Si Si O O O Si O O O Si O O Si O O O Si Si O Si Si Si Si O O O O O O Si Si O Si O Si O O O O O Si Si O O O Si O O O Si O O Si O Si O O Si Si O O O O O Hf O O O Hf O O O O O O O O O Hf O Hf O O O O O O O Hf O O O O O Hf O Hf O O O Hf O Hf Hf Hf O O O Hf O Hf Hf O O O Hf Hf O Hf O Hf O O Hf O O O Hf O Hf Hf Hf O Hf O O O O O O Gd Gd Ce O Ce Ce O Gd O O O Gd Ce O O O O O", "tags": "1100001100011111010100011011000110001000100101011100010010010101011010002121112222112222121221221112211112122222121211112112212221221111121221111111111111111111111111", "positions_angstrom": [[9.34, 4.365, 12.296], [0.616, 1.372, 9.091], [7.84, 9.416, 5.536], [8.157, 5.403, 7.325], [1.144, 0.239, 5.782], [3.814, 4.537, 5.523], [4.536, 9.859, 9.852], [6.715, 8.431, 9.991], [5.002, 1.686, 6.058], [2.759, 5.348, 6.486], [5.724, 2.92, 5.312], [3.014, 9.947, 13.55], [2.5, 4.314, 13.823], [2.008, 4.439, 15.371], [5.47, 5.895, 9.821], [2.7, 7.209, 13.445], [7.448, 3.324, 8.833], [9.058, 5.547, 11.192], [1.737, 1.59, 7.904], [5.169, 3.873, 12.574], [8.158, 5.497, 5.697], [0.932, 2.723, 5.584], [3.029, 6.828, 5.904], [9.234, 5.077, 9.665], [10.385, 8.211, 11.472], [9.995, 9.21, 8.588], [9.757, 8.597, 10.03], [6.375, 0.547, 15.352], [6.322, 9.556, 6.102], [4.019, 7.942, 6.52], [8.679, 4.283, 8.375], [5.23, 7.305, 11.933], [10.249, 6.582, 11.592], [1.177, 5.092, 6.384], [6.14, 9.698, 7.72], [0.122, 8.522, 5.539], [3.086, 4.035, 11.093], [4.744, 5.787, 8.382], [5.435, 4.437, 5.766], [9.903, 0.354, 8.637], [6.285, 7.049, 10.734], [5.652, 0.36, 5.441], [0.051, 3.935, 6.162], [9.113, 9.303, 15.76], [9.838, 3.474, 7.557], [5.214, 2.754, 10.09], [8.956, 8.503, 7.575], [1.469, 0.892, 10.393], [4.362, 3.019, 11.427], [6.266, 2.178, 8.985], [4.578, 7.365, 7.956], [5.369, 8.294, 5.688], [9.338, 4.465, 5.208], [2.535, 8.577, 14.25], [8.583, 6.984, 5.297], [2.973, 9.179, 6.429], [6.901, 10.57, 13.89], [1.333, 9.26, 6.386], [5.412, 1.902, 7.603], [0.019, 2.71, 9.811], [9.041, 8.372, 5.954], [2.124, 7.934, 19.095], [1.845, 1.586, 6.285], [6.8, 0.741, 9.581], [5.596, 4.886, 7.329], [10.372, 8.202, 15.866], [6.026, 9.79, 9.32], [3.397, 1.702, 5.875], [1.387, 8.662, 11.594], [3.217, 5.222, 8.068], [0.969, 8.95, 7.943], [6.674, 5.241, 5.068], [6.647, 7.738, 23.237], [9.666, 6.802, 15.448], [0.103, 5.999, 23.61], [6.521, 6.046, 19.526], [8.022, 9.852, 17.644], [9.361, 4.085, 17.925], [2.545, 9.496, 23.658], [5.35, 9.487, 23.607], [2.864, 4.24, 21.834], [0.144, 4.251, 21.647], [4.279, 9.452, 20.041], [6.623, 3.636, 18.185], [2.546, 5.99, 23.652], [8.119, 0.741, 21.846], [6.645, 0.738, 23.234], [7.791, 9.492, 23.663], [10.516, 4.216, 19.53], [0.15, 0.742, 21.65], [6.296, 9.584, 16.239], [0.095, 2.503, 23.601], [2.869, 0.74, 21.842], [8.776, 7.969, 18.116], [5.4, 7.732, 21.649], [8.122, 7.745, 21.853], [8.082, 9.018, 14.027], [2.408, 5.739, 16.286], [0.441, 4.106, 15.417], [5.393, 4.237, 21.641], [2.539, 2.494, 23.652], [3.941, 4.261, 18.057], [5.47, 0.561, 19.54], [9.841, 9.544, 19.96], [5.397, 7.474, 15.69], [0.152, 7.756, 21.658], [9.42, 6.03, 19.989], [8.116, 4.246, 21.84], [3.984, 5.989, 22.124], [7.786, 2.492, 23.652], [9.234, 5.995, 22.137], [1.396, 4.244, 23.23], [2.88, 2.133, 17.843], [5.399, 0.734, 21.646], [3.658, 1.71, 12.098], [5.348, 5.983, 23.602], [2.888, 6.116, 18.178], [9.413, 2.488, 20.048], [0.063, 7.715, 19.305], [5.399, 7.735, 19.563], [5.344, 2.49, 23.599], [7.221, 1.067, 18.751], [4.404, 7.562, 17.778], [1.402, 7.745, 23.24], [1.396, 0.744, 23.235], [4.031, 5.986, 19.994], [3.985, 9.491, 22.129], [7.791, 5.988, 23.661], [9.229, 2.496, 22.127], [3.586, 8.469, 15.538], [0.101, 9.503, 23.621], [3.98, 2.491, 22.123], [1.092, 5.731, 18.842], [1.968, 0.434, 18.966], [6.596, 9.206, 19.008], [8.184, 2.472, 17.592], [1.328, 2.818, 18.965], [6.642, 4.239, 23.229], [0.141, 0.893, 19.526], [9.238, 9.495, 22.141], [2.87, 7.743, 21.845], [5.305, 4.321, 19.53], [9.346, 8.793, 12.608], [0.602, 8.335, 17.318], [7.608, 6.29, 11.336], [7.66, 3.816, 15.77], [4.461, 2.443, 19.984], [2.318, 0.746, 16.436], [9.241, 4.863, 14.472], [8.053, 5.891, 17.955], [5.525, 4.083, 15.839], [1.03, 8.727, 14.854], [1.036, 2.947, 11.643], [2.761, 9.448, 17.585], [4.825, 5.763, 14.741], [2.98, 10.102, 11.256], [2.912, 3.191, 16.04], [6.894, 7.563, 14.417], [9.552, 0.814, 17.86], [2.947, 1.546, 14.307], [3.876, 5.697, 12.566], [4.397, 0.796, 17.932], [7.652, 1.123, 16.2], [1.013, 1.847, 13.267], [6.245, 6.029, 16.743], [5.21, 1.67, 15.274]]}, "run_times": ["melt and quench of 2 cells with the learned potential PET-MAD, 64 runs (166 atoms): 2,301 to 6,951 s each on 4 vCPUs (AMD EPYC, Intel Xeon).", "r²SCAN relaxation in VASP, 128 runs (166 atoms): 1,410 to 22,341 s each on 16 vCPUs (AMD EPYC, Intel Xeon).", "HSE06 single point in VASP, 4 runs (166 atoms): 1,555 to 2,785 s each on 16 vCPUs (AMD EPYC, Intel Xeon)."]}